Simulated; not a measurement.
{"material": "ZrO2 with La on 6.25% of the cation sites and Cl on 3.12% of the anion sites, stress-free", "series": ["ZrO2 with 2 La on cation sites and 2 X on anion sites, in a cell of 32 formula units, stress-free: the element X changes", "Fluorite oxides with 2 La on cation sites and 2 Cl on anion sites, in a cell of 32 formula units, stress-free: the host changes", "ZrO2 with 2 X on cation sites and 2 Cl on anion sites, in a cell of 32 formula units, stress-free: the element X changes", "ZrO2 with n La on cation sites and n Cl on anion sites, in a cell of 32 formula units, stress-free: the number n changes"], "method": "Plane-wave PAW DFT in our DFT code, with static nuclei, in a neutral periodic cell of 32 formula units, Zr30La2O62Cl2. Structures were searched with the learned potential PET-MAD, which also proposed the steps, and relaxed on r²SCAN+rVV10's forces at the k-point (¼, ¼, ¼). Values in r²SCAN, PBEsol and LDA are each relaxed again in that functional, on its own lattice, and HSE06's are single points on the r²SCAN+rVV10 structures. Energies, gaps and charges are taken on four k-points that include Γ, after a search for lower electronic states, which also tries spin in the main method, and in the others if the gap is narrow. A gap is between the last filled and the first empty level there, a defect's included. The smooth cutoff is centred at 570 eV, or 510 eV in HSE06. The cell's edges are free and its angles held. The polar phase's long axis is a, its polar and spacer layers alternate along b, and its polar axis is c. Space groups are those of the pure oxides. The starting state was tested for a plateau by relaxing its atoms further, towards 0.001 eV/Å, and then its cell if they moved, and any fall of over 0.5 meV per formula unit was kept. The reversed states and any minimum on a route weren't tested so. The cations are in one fixed quasi-random arrangement. Coordinations are Hoppe's effective ones, with their weighted bond lengths. The dopants' and vacancies' sites aren't searched again in the reversed state, so it can differ in energy. Uniform reversal is a climbing elastic band on which the rows of anions along c are held in step, as is the ions' net shift along a and b. The atoms are otherwise free. A barrier is its top over the starting state. That top wasn't tested for a second unstable direction, so a lower way may lie beside it. The polarisation is half the charge that a reversal moves along c, by Berry phases. Those phases, and the images' and the reversed state's energies, are at (¼, ¼, ¼). The steepest slope is the field along c at which the band's own path would run downhill throughout. Nothing is relaxed in a field, so it only estimates the intrinsic coercive field. Real films switch by nuclei and moving walls, at lower fields. The free path holds no atoms, and its barrier depends on the cell's size. It was searched with PET-MAD, on which its way between the saddles rests. The other methods have only the saddle that is highest in the main one.", "known_errors": ["The checks against measurements give mean differences, for r²SCAN+rVV10 unless another method is named. Our marks were set beforehand. A value's is in brackets, and changes between compositions or stresses have to be within 50% of their size, with 80% going the right way.", "The polarisation by the tetragonal route, against spontaneous ones inferred from Y-doped HfO2 films: 12% off on 3 values (mark 20%). This met our marks.", "That polarisation, against √3 times the remanent one of (111) HfO2 films with Ce, Y or Zr: 2.1 times as large on 5 values (mark 20%); the changes are 46% off; 2 of 2 go the right way. This missed our marks. A remanent value counts only the part of a film that is polar and switches.", "The steepest slope of a uniform reversal's energy against its polarisation, on the route where it's least, against the coercive fields along c of (111) HfO2 films with Ce, Y or Zr: 7.7 times as large on 5 values (mark 50%). This missed our marks. Films switch by nuclei and moving walls.", "Barriers have no measured values. Other dopants weren't checked, nor the effects of vacancies or strain.", "VASP's r²SCAN+rVV10 differs by 4% on 22 barriers (of 74 meV per formula unit on average).", "In undoped crystals, on 24 barriers (of 106 meV per formula unit on average), the differences from the RPA are 5% for r²SCAN+rVV10, 7% for r²SCAN, 5% for PBEsol, 9% for LDA and 12% for HSE06.", "The free path is searched twice, the second time harder, and the lower sound one is kept. ", "Our DFT code warns that the Berry phases' mesh is coarse, but 2×2×4 k-points changed 15 polarisations by 0.3% at most.", "Another quasi-random arrangement of the dopants changed 48 uniform barriers by 11% on average, and 37 meV per formula unit at most."], "doubts": ["Some of these results are doubtful; see the notes after them."], "starting_state": {"r²SCAN+rVV10": {"a_b_c_A": [5.334, 5.128, 5.146], "volume_per_cation_site_A3": 35.19, "by_element": {"La": {"coordination": 6.9, "bond_A": 2.416, "bader_charge_e": 2.16}, "Zr": {"coordination": 6.6, "bond_A": 2.151, "bader_charge_e": 2.68}, "O": {"coordination": 3.3, "bond_A": 2.155, "bader_charge_e": -1.34}, "Cl": {"coordination": 3.2, "bond_A": 2.543, "bader_charge_e": -0.7}}, "mean_anion_shifts_from_fluorite_A": {"tetragonal_along_a": 0.362, "polar_along_c": 0.304, "antipolar_along_c": 0.309}}, "gap_eV": {"r²SCAN+rVV10": 4.2, "HSE06": 5.3}}, "uniform_reversal": {"by the tetragonal structure": {"motion": "The threefold oxygens go back through their fluorite sites, and the same layers end polar.", "barrier_meV_per_formula_unit": {"r²SCAN+rVV10": 73.8, "r²SCAN": 67.9, "PBEsol": 66.7, "LDA": 66.3, "HSE06": 67.3}, "polarisation_uC_per_cm2": {"r²SCAN+rVV10": 51.0, "r²SCAN": 48.5, "PBEsol": 51.2, "LDA": 53.5}, "steepest_slope_as_a_field_there_and_back_MV_per_cm": {"r²SCAN+rVV10": [12.6, 11.9], "r²SCAN": [11.3, 13.9], "PBEsol": [12.0, 12.6], "LDA": [12.1, 10.3]}, "reversed_state's_energy_meV_per_formula_unit": {"r²SCAN+rVV10": 30.3, "r²SCAN": 28.6, "PBEsol": 27.5, "LDA": 29.8}, "r²SCAN+rVV10": {"band": "It began as a straight one by the undistorted tetragonal structure, since a band by way of the relaxed tetragonal minimum was higher.", "anions'_mean_travel_against_the_cations_A": 0.6, "effective_charge_of_an_anion_over_that_travel_e": -1.87, "images": {"charge_switched_uC_per_cm2": [0.0, 7.1, 13.9, 21.5, 31.3, 42.6, 47.3, 52.6, 72.6, 79.6, 87.3, 94.7, 102.0], "energy_meV_per_formula_unit": [0.0, 6.9, 23.8, 43.7, 57.7, 65.3, 73.8, 60.4, 68.2, 64.6, 51.9, 37.1, 30.3], "largest_force_left_eV_per_A": 0.06}}, "top": {"r²SCAN+rVV10": {"a_b_c_A": [5.321, 5.167, 5.163], "volume_per_cation_site_A3": 35.49, "by_element": {"La": {"coordination": 7.6, "bond_A": 2.416, "bader_charge_e": 2.16}, "Zr": {"coordination": 6.0, "bond_A": 2.137, "bader_charge_e": 2.68}, "O": {"coordination": 3.1, "bond_A": 2.145, "bader_charge_e": -1.34}, "Cl": {"coordination": 3.6, "bond_A": 2.555, "bader_charge_e": -0.7}}, "mean_anion_shifts_from_fluorite_A": {"tetragonal_along_a": 0.294, "polar_along_c": 0.027, "antipolar_along_c": 0.013}}, "gap_eV": {"r²SCAN+rVV10": 4.19, "HSE06": 5.27}}}, "with the layers changing roles": {"motion": "The spacer layers turn polar as the polar ones turn into spacers. Halfway is the Pbcn structure, or the tetragonal one where the antipolar shift vanishes.", "no_band_to_a_reversed_state": "In r²SCAN+rVV10 the reversed state relaxed to a structure nearer to the tetragonal phase. It ended 0.36 Å rms from the pure tetragonal phase, with 4 atoms over 0.7 Å from its sites, and 24% of the way to the antipolar phase."}, "across the cation planes": {"motion": "The threefold oxygens go on through a plane of cations, by the Pbcm structure. That moves charge the opposite way to the other two routes.", "barrier_meV_per_formula_unit": {"r²SCAN+rVV10": 106.9, "r²SCAN": 114.9, "PBEsol": 107.4, "LDA": 107.3, "HSE06": 130.2}, "polarisation_uC_per_cm2": {"r²SCAN+rVV10": 61.5, "r²SCAN": 63.3, "PBEsol": 61.8, "LDA": 61.4}, "steepest_slope_as_a_field_there_and_back_MV_per_cm": {"r²SCAN+rVV10": [12.8, 11.0], "r²SCAN": [13.2, 11.6], "PBEsol": [13.3, 11.7], "LDA": [14.0, 12.1]}, "reversed_state's_energy_meV_per_formula_unit": {"r²SCAN+rVV10": 26.5, "r²SCAN": 26.6, "PBEsol": 24.2, "LDA": 24.6}, "r²SCAN+rVV10": {"anions'_mean_travel_against_the_cations_A": 0.674, "effective_charge_of_an_anion_over_that_travel_e": -2.01, "images": {"charge_switched_uC_per_cm2": [0.0, 8.0, 18.4, 31.0, 46.1, 64.2, 78.8, 92.9, 105.0, 115.1, 123.1], "energy_meV_per_formula_unit": [0.0, 7.1, 30.9, 65.5, 94.5, 106.9, 100.4, 81.1, 53.7, 32.8, 26.5], "largest_force_left_eV_per_A": 0.03}}, "top": {"r²SCAN+rVV10": {"a_b_c_A": [5.365, 5.053, 5.117], "volume_per_cation_site_A3": 34.68, "by_element": {"La": {"coordination": 6.7, "bond_A": 2.417, "bader_charge_e": 2.15}, "Zr": {"coordination": 6.1, "bond_A": 2.137, "bader_charge_e": 2.66}, "O": {"coordination": 3.1, "bond_A": 2.134, "bader_charge_e": -1.33}, "Cl": {"coordination": 3.3, "bond_A": 2.581, "bader_charge_e": -0.71}}, "mean_anion_shifts_from_fluorite_A": {"tetragonal_along_a": 0.372, "polar_along_c": 0.652, "antipolar_along_c": 0.654}}, "gap_eV": {"r²SCAN+rVV10": 4.12, "HSE06": 5.16}}}}, "easiest_uniform_route": {"r²SCAN+rVV10": "by the tetragonal structure", "r²SCAN": "by the tetragonal structure", "PBEsol": "by the tetragonal structure", "LDA": "by the tetragonal structure", "HSE06": "by the tetragonal structure"}, "lowest_free_path_found": {"search": "PET-MAD relaxed 8 paths, towards 2 reversed states. The one that was kept, by its r²SCAN+rVV10 top, began as the route across the cation planes, taken by single rows of oxygen. It has 5 high summits in PET-MAD, of which r²SCAN+rVV10 refined 1.", "barrier_meV_per_formula_unit": {"r²SCAN+rVV10": 47.5, "HSE06": 58.7}, "r²SCAN+rVV10": {"barrier_eV_per_cell": 1.52, "barrier_over_the_lowest_uniform_one": 0.64, "rows_of_oxygen_at_the_top": {"under a fifth of the way": 0, "on their way": 4, "over four fifths of the way": 4}}, "top": {"r²SCAN+rVV10": {"a_b_c_A": [5.341, 5.09, 5.14], "volume_per_cation_site_A3": 34.93, "by_element": {"La": {"coordination": 6.5, "bond_A": 2.41, "bader_charge_e": 2.14}, "Zr": {"coordination": 6.4, "bond_A": 2.148, "bader_charge_e": 2.67}, "O": {"coordination": 3.2, "bond_A": 2.149, "bader_charge_e": -1.34}, "Cl": {"coordination": 3.3, "bond_A": 2.555, "bader_charge_e": -0.7}}, "mean_anion_shifts_from_fluorite_A": {"tetragonal_along_a": 0.34, "polar_along_c": 0.74, "antipolar_along_c": 0.744}}, "gap_eV": {"r²SCAN+rVV10": 4.09, "HSE06": 5.17}}}, "changes": {"from": "ZrO2, stress-free", "the barrier to uniform reversal by the tetragonal structure, in meV per formula unit": {"r²SCAN+rVV10": 31.6, "r²SCAN": 27.1, "PBEsol": 25.2, "LDA": 27.3, "HSE06": 26.2, "methods_agree_on_the_sign": "yes"}, "the barrier to uniform reversal across the cation planes, in meV per formula unit": {"r²SCAN+rVV10": -22.2, "r²SCAN": -27.5, "PBEsol": -27.4, "LDA": -23.4, "HSE06": -33.6, "methods_agree_on_the_sign": "yes"}, "the barrier on the lowest free path found, in meV per formula unit": {"r²SCAN+rVV10": 5.3, "HSE06": 17.8, "methods_agree_on_the_sign": "yes among these, but there is no value in r²SCAN, PBEsol and LDA", "note": "The two paths lead to different reversed states, by different routes, which the methods can rank differently. The two paths differ in kind, as only one has its rows in step at its top."}, "the polarisation that reverses by the tetragonal structure, in μC/cm²": {"r²SCAN+rVV10": -2.7, "r²SCAN": -3.2, "PBEsol": -3.3, "LDA": -2.9, "methods_agree_on_the_sign": "yes"}, "the polarisation that reverses across the cation planes, in μC/cm²": {"r²SCAN+rVV10": -5.0, "r²SCAN": -4.5, "PBEsol": -4.4, "LDA": -4.7, "methods_agree_on_the_sign": "yes"}}, "r²SCAN+rVV10_structure_at_the_top_by_the_tetragonal_structure": {"cell_A": [[10.642, 0.0, 0.0], [0.0, 10.334, 0.0], [0.0, 0.0, 10.326]], "fractional_positions": {"La": "0.9954 0.0001 0.0206; 0.2503 0.4995 0.2627", "Zr": "0.9854 0.9959 0.5118; 0.9961 0.2530 0.2713; 0.0034 0.2493 0.7626; 0.9807 0.5065 0.0264; 0.9957 0.4993 0.5105; 0.9922 0.7456 0.2678; 0.9984 0.7656 0.7531; 0.2361 0.0160 0.3022; 0.2499 0.0119 0.7673; 0.2688 0.2157 0.0393; 0.2520 0.2638 0.5253; 0.2588 0.5272 0.7309; 0.2192 0.7258 0.9870; 0.2662 0.7634 0.5082; 0.5106 0.0020 0.0118; 0.5008 0.0012 0.5279; 0.5022 0.2498 0.2691; 0.5108 0.2505 0.7728; 0.5097 0.4934 0.0202; 0.5101 0.4948 0.5213; 0.5113 0.7376 0.2737; 0.4978 0.7558 0.7762; 0.7372 0.9991 0.2690; 0.7499 0.9956 0.7711; 0.7563 0.2492 0.0208; 0.7533 0.2470 0.5233; 0.7450 0.4962 0.2709; 0.7545 0.4976 0.7660; 0.7447 0.7472 0.0184; 0.7525 0.7441 0.5163", "O": "0.1514 0.1263 0.1630; 0.0894 0.1218 0.3994; 0.1612 0.1511 0.6546; 0.1196 0.1415 0.8937; 0.0833 0.3691 0.1472; 0.1365 0.3670 0.4093; 0.1023 0.4015 0.6546; 0.1257 0.6229 0.1236; 0.0954 0.6291 0.3969; 0.1587 0.6604 0.6404; 0.0789 0.6331 0.8821; 0.0904 0.8670 0.1651; 0.1467 0.8819 0.4118; 0.0884 0.9095 0.6548; 0.1514 0.8741 0.8825; 0.4018 0.1084 0.1531; 0.3422 0.1390 0.4029; 0.4070 0.1280 0.6510; 0.3640 0.1179 0.9005; 0.3668 0.3493 0.1401; 0.4100 0.3755 0.3985; 0.3569 0.3856 0.6389; 0.4265 0.3739 0.8902; 0.4098 0.6144 0.1346; 0.3681 0.6445 0.3942; 0.4095 0.6293 0.6383; 0.3421 0.6302 0.8765; 0.4005 0.8900 0.3963; 0.3458 0.8825 0.6449; 0.4037 0.8779 0.8919; 0.6455 0.1238 0.1423; 0.5907 0.1150 0.3931; 0.6566 0.1200 0.6447; 0.6082 0.1281 0.8961; 0.6057 0.3728 0.1478; 0.6525 0.3648 0.3949; 0.6059 0.3697 0.6440; 0.6665 0.3765 0.8951; 0.6485 0.6247 0.1488; 0.6073 0.6126 0.3933; 0.6583 0.6173 0.6403; 0.5930 0.6302 0.8960; 0.5897 0.8738 0.1457; 0.6488 0.8613 0.3924; 0.5968 0.8718 0.6468; 0.6458 0.8803 0.8979; 0.8832 0.1419 0.1553; 0.8371 0.1116 0.4022; 0.9074 0.1306 0.6395; 0.8480 0.1271 0.8836; 0.8444 0.3878 0.1397; 0.8941 0.3688 0.3968; 0.8542 0.3737 0.6458; 0.9158 0.3646 0.8988; 0.8861 0.6329 0.1436; 0.8480 0.6147 0.3939; 0.9063 0.6295 0.6382; 0.8359 0.6075 0.9035; 0.8315 0.8742 0.1476; 0.8961 0.8636 0.3963; 0.8440 0.8783 0.6366; 0.8824 0.8566 0.8824", "Cl": "0.1792 0.4002 0.9147; 0.3327 0.8590 0.1480"}}, "notes_on_the_results": {"doubts": ["r²SCAN+rVV10 found no saddle near the free path's top, which was only relaxed across PET-MAD's path, and wasn't relaxed in other functionals.", "The free path's top lies at 1.79 eV a cell in PET-MAD and 1.53 in r²SCAN+rVV10, where an atom has moved 0.94 Å from the path. So the search is a poor guide here, and it wasn't tested that this saddle still joins the two states."]}, "run_times": ["tighter r²SCAN+rVV10 relaxations of the phases in our DFT code, 14 runs (96 atoms): 47 to 92 s each on 8 vCPUs (AMD EPYC 9755).", "one route's r²SCAN+rVV10 relaxations and elastic bands in our DFT code, with starts and steps from PET-MAD, 4 runs (96 atoms): 433 to 1,442 s each on 8 vCPUs (AMD EPYC 9755).", "a search for paths with PET-MAD, and its r²SCAN+rVV10 saddles in our DFT code, 2 runs (96 atoms): 1,010 to 1,849 s each on 16 vCPUs (AMD EPYC 9755, Intel Xeon 6975P-C).", "r²SCAN+rVV10 single points in our DFT code, with a search for lower electronic states and Bader charges (96 atoms): 1,402 s on 8 vCPUs (AMD EPYC 9755).", "the phases, bands and saddle relaxed again in r²SCAN, in our DFT code, with steps from PET-MAD (96 atoms): 3,022 s on 8 vCPUs (AMD EPYC 9755).", "tighter r²SCAN relaxations of the phases in our DFT code (96 atoms): 281 s on 8 vCPUs (AMD EPYC 9755).", "r²SCAN single points in our DFT code, with a search for lower electronic states (96 atoms): 668 s on 8 vCPUs (AMD EPYC 9755).", "the phases, bands and saddle relaxed again in PBEsol, in our DFT code, with steps from PET-MAD (96 atoms): 1,505 s on 8 vCPUs (AMD EPYC 9755).", "tighter PBEsol relaxations of the phases in our DFT code (96 atoms): 266 s on 8 vCPUs (AMD EPYC 9755).", "PBEsol single points in our DFT code, with a search for lower electronic states (96 atoms): 126 s on 8 vCPUs (AMD EPYC 9755).", "the phases, bands and saddle relaxed again in LDA, in our DFT code, with steps from PET-MAD (96 atoms): 1,406 s on 8 vCPUs (AMD EPYC 9755).", "tighter LDA relaxations of the phases in our DFT code (96 atoms): 146 s on 8 vCPUs (AMD EPYC 9755).", "LDA single points in our DFT code, with a search for lower electronic states (96 atoms): 107 s on 8 vCPUs (AMD EPYC 9755).", "HSE06 single points in our DFT code, with a search for lower electronic states (96 atoms): 62 s on one H100.", "r²SCAN+rVV10 single points in our DFT code, with a search for lower electronic states and Berry phases (96 atoms): 1,212 s on 8 vCPUs (AMD EPYC 9755).", "r²SCAN single points in our DFT code, with a search for lower electronic states and Berry phases (96 atoms): 1,746 s on 8 vCPUs (AMD EPYC 9755).", "PBEsol single points in our DFT code, with a search for lower electronic states and Berry phases (96 atoms): 478 s on 8 vCPUs (AMD EPYC 9755).", "LDA single points in our DFT code, with a search for lower electronic states and Berry phases (96 atoms): 361 s on 8 vCPUs (AMD EPYC 9755).", "r²SCAN+rVV10 single points in our DFT code, with a search for lower electronic states, 2 runs (96 atoms): 204 to 234 s each on 8 vCPUs (AMD EPYC 9755)."]}